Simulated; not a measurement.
{"formula": "YBiF6", "space_group": "Fm-3m", "property": "phonon spectrum", "method": {"name": "harmonic phonons by finite displacements in r²SCAN", "program": "The DFT code for the forces and phonopy 4.13 for the interpolation, with our own scripts for the force constants and sums", "known_error": "In our tests of r²SCAN on insulators without moments, the highest optical frequency at Γ, without any longitudinal shift, was typically 1.3% from the measured one (91 crystals) and the entropy at 298 K 1.2% (62), with nine in ten within about 6 and 4%, but one soft polar mode was 30% too low."}, "notes": ["The force constants are from frozen waves at 8 distinct wavevectors, on a superlattice that is at least 25 Å across.", "The LO–TO splitting is from Born charges and ε∞ found by perturbation theory with r²SCAN.", "The sums over the modes are given whether or not the crystal survives to each temperature, and leave out anharmonicity and thermal expansion.", "An instability between the calculated wavevectors could be missed, as could a weak one to a uniform strain.", "The Debye temperature is that of a Debye spectrum with the same mean frequency, and can lie far from the usual one, which rests on the sound waves.", "The dispersion's lines are in the reciprocal axes of the conventional cell, and run from Γ up to the wave that doubles the primitive cell. A point with * is interpolated, which is least sure for the lowest branches, and can make a real mode imaginary. At ζ = 0 the longitudinal modes have their shift for that direction.", "The vibrations are calculated without spin–orbit coupling, which can shift them with such heavy atoms.", "The remaining notes are on the crystal's structure and ground state.", "Without spin–orbit coupling, the gap in r²SCAN of a compound of Pb, Bi or Po can be far wider than the real one, as it is in PbTe and Bi₂Te₃.", "With spin–orbit coupling a gap in r²SCAN is usually too narrow, so it needn't be nearer the real one than the gap without."], "caution": "Some of these results are doubtful; see the notes after them.", "values": {"has_imaginary_modes": null, "highest_frequency_cm-1": 572, "optical_frequencies_at_gamma_cm-1": [12, 12, 12, 87, 87, 87, 116, 116, 116, 180, 180, 180, 204, 204, 204, 330, 330, 330, 433, 433, 572], "frequencies_at_zone_boundary_cm-1": {"X": [14, 23, 23, 24, 76, 76, 79, 96, 106, 106, 106, 106, 132, 132, 187, 225, 225, 258, 332, 332, 333, 434, 525, 551], "L": [36, 36, 55, 69, 78, 78, 109, 118, 118, 131, 131, 135, 152, 152, 171, 193, 193, 226, 347, 347, 424, 424, 527, 560]}, "dispersion_cm-1": {"(ζ, 0, 0)": {"ζ = 0": [0, 0, 0, 12, 12, 12, 87, 87, 87, 116, 116, 136, 180, 180, 180, 204, 204, 206, 330, 330, 433, 433, 521, 572], "ζ = 1/4*": [12, 13, 13, 22, 22, 57, 88, 90, 90, 117, 117, 146, 172, 172, 181, 198, 210, 210, 332, 332, 422, 433, 525, 570], "ζ = 1/2": [13, 19, 19, 42, 42, 83, 92, 95, 95, 118, 118, 135, 154, 154, 184, 212, 218, 218, 331, 331, 395, 433, 525, 563], "ζ = 3/4*": [14, 22, 22, 64, 64, 78, 85, 95, 100, 100, 117, 117, 137, 137, 186, 223, 223, 246, 330, 330, 355, 434, 524, 555], "ζ = 1": [14, 23, 23, 24, 76, 76, 79, 96, 106, 106, 106, 106, 132, 132, 187, 225, 225, 258, 332, 332, 333, 434, 525, 551]}, "(ζ, ζ, 0)": {"ζ = 0": [0, 0, 0, 12, 12, 12, 87, 87, 87, 116, 116, 136, 180, 180, 180, 204, 204, 206, 330, 330, 433, 433, 521, 572], "ζ = 1/4*": [16, 21, 27, 28, 57, 63, 84, 92, 97, 117, 121, 150, 165, 170, 175, 197, 207, 216, 334, 336, 427, 429, 523, 568], "ζ = 1/2": [20, 41, 41, 50, 74, 85, 88, 103, 118, 123, 126, 133, 152, 160, 161, 192, 217, 234, 332, 347, 409, 424, 530, 556], "ζ = 3/4*": [25, 29, 62, 64, 72, 76, 84, 87, 106, 111, 115, 124, 136, 141, 170, 215, 228, 251, 333, 339, 368, 430, 532, 548], "ζ = 1": [14, 23, 23, 24, 76, 76, 79, 96, 106, 106, 106, 106, 132, 132, 187, 225, 225, 258, 332, 332, 333, 434, 525, 551]}, "(ζ, ζ, ζ)": {"ζ = 0": [0, 0, 0, 12, 12, 12, 87, 87, 87, 116, 116, 136, 180, 180, 180, 204, 204, 206, 330, 330, 433, 433, 521, 572], "ζ = 1/8*": [16, 16, 20, 32, 32, 37, 85, 90, 90, 118, 118, 142, 175, 177, 177, 204, 204, 210, 332, 332, 432, 432, 521, 571], "ζ = 1/4": [25, 25, 34, 59, 59, 69, 81, 97, 97, 123, 123, 153, 164, 167, 167, 202, 202, 217, 338, 338, 429, 429, 523, 566], "ζ = 3/8*": [33, 33, 48, 74, 75, 75, 95, 108, 108, 131, 131, 147, 156, 156, 166, 197, 197, 223, 345, 345, 426, 426, 526, 561], "ζ = 1/2": [36, 36, 55, 69, 78, 78, 109, 118, 118, 131, 131, 135, 152, 152, 171, 193, 193, 226, 347, 347, 424, 424, 527, 560]}}, "density_of_states": {"bin_width_cm-1": 40, "percent_of_modes": [8, 15, 18, 16, 7, 9, 1, 0, 9, 2, 6, 0, 0, 7, 1]}, "mean_frequency_cm-1": 195, "mean_frequency_by_element_cm-1": {"Y": 205, "Bi": 116, "F": 206}, "debye_temperature_of_the_mean_frequency_K": 374, "widest_gap_cm-1": 87, "branch_groups": [{"branches": 18, "range_cm-1": [0, 258], "kinetic_energy_percent": {"F": 69, "Bi": 16, "Y": 14}}, {"branches": 4, "range_cm-1": [330, 434], "kinetic_energy_percent": {"F": 91}}, {"branches": 1, "range_cm-1": [521, 535], "kinetic_energy_percent": {"F": 94}}, {"branches": 1, "range_cm-1": [544, 572], "kinetic_energy_percent": {"F": 96}}], "zero_point_energy_meV_per_atom": 36.3, "vibrational_free_energy_meV_per_atom": {"50 K": 35, "100 K": 29, "200 K": 7, "298 K": -25, "600 K": -166, "1000 K": -410}, "vibrational_entropy_J_per_K_mol_atoms": {"50 K": 6.4, "100 K": 14.8, "200 K": 27.2, "298 K": 35.8, "600 K": 52.3, "1000 K": 64.8}, "isochoric_heat_capacity_J_per_K_mol_atoms": {"50 K": 9.0, "100 K": 15.2, "200 K": 20.4, "298 K": 22.5, "600 K": 24.2, "1000 K": 24.7}, "isochoric_specific_heat_at_298_K_J_per_g_K": 0.437, "mean_on_site_force_constant_N_per_m": {"Y": 277, "Bi": 234, "F": 78}, "rms_displacement_along_one_axis_at_298_K_Å": null, "rms_displacement_along_one_axis_at_0_K_Å": null}, "structure": {"cell": {"a": 8.882}, "sites": [["Y", "4a", 0, 0, 0], ["Bi", "4b", 0.5, 0.5, 0.5], ["F", "24e", 0.245, 0, 0]], "relaxed_in": "r²SCAN", "starting_structure": "a calculated one from the Alexandria database"}, "ground_state": {"method": "r²SCAN", "program": "dft", "energy_above_hull_meV_per_atom": 117, "magnetic_order": "none"}, "notes_on_the_results": {"notes": ["The mode of 12 cm⁻¹ at Γ is within the calculation's noise of zero, and so might be imaginary.", "The optical frequencies at Γ are without the shift of the longitudinal modes, which takes none above the highest.", "The zone's boundary is listed only where a wave doubles the cell. The softest mode there has 100% of its kinetic energy on F, and moves the atoms mostly across the wavevector. F moves furthest.", "A mode at Γ or on the zone's boundary is too soft, beside the calculation's noise, to be sure of its frequency or that it's real, so the displacements are unsettled and may be far off, and the sums at 50 to 200 K are less sure than the rest.", "The remaining notes are on the crystal's structure and ground state.", "The crystal's relaxation began in space group R-3 with 8 atoms in the primitive cell, and ended within 0.03 Å of the higher symmetry of space group Fm-3m."]}, "run_times": {"this_property": ["r²SCAN single point, 12 runs: from 6 s (8 atoms, 4×4×4 k-mesh) to 20 s (16 atoms, 32 k-points) on 4 vCPUs (AMD EPYC), summing to 3.1 min.", "r²SCAN single point, 19 runs (32 atoms, 16 k-points): 11 to 22 s each on 16 vCPUs (AMD EPYC), summing to 4.7 min.", "r²SCAN DFPT permittivity and Born charges with their ground state (8 atoms, 4×4×4 k-mesh, further k-points of its own for the field's response): 16 s on 16 vCPUs (AMD EPYC).", "phonopy, phonon spectrum and thermal properties from given force constants (8 atoms): 2 s on 4 vCPUs (AMD EPYC).", "phonopy, phonon density of states from given force constants (8 atoms): 3 s on 4 vCPUs (AMD EPYC).", "phonopy, phonon dispersion from given force constants (8 atoms): 2 s on 4 vCPUs (AMD EPYC).", "Together these used 91 vCPU-minutes."]}}